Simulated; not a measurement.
{"formula": "Cs2Rb3OsO6", "space_group": "C2/m", "property": "electric field gradients and quadrupole couplings", "method": {"name": "r²SCAN", "program": "dft", "known_error": "These runs use the DFT code's usual PAW data, as the ground state did."}, "notes": ["The gradients are for atoms at rest. Vzz is the tensor's principal value of largest size. A coupling is the size of eQVzz/h, for the isotope's tabulated quadrupole moment Q (Stone, IAEA, INDC(NDS)-0833, 2021). A site's number counts its element's sites in the structure's order.", "Spin–orbit coupling is left out, which can move the gradients at and beside Os. In our tests it moved some heavy elements' by next to nothing, and Bi's in Bi₂Se₃ by over half.", "We haven't compared a gradient at Os with measurement, so the known error doesn't cover it.", "The gradient at Os depends on how its open d shell is filled, which spin–orbit coupling, left out here, can change. In our tests on four salts of Fe with nearly degenerate d orbitals, the splittings were mostly 1.6 to 3 times too large.", "The remaining notes are on the crystal's structure and ground state.", "The magnetic orders were compared without spin–orbit coupling, which is strong on Os, and can change which is lowest.", "r²SCAN can choose the wrong magnetic order, or give one to a crystal that really has none."], "caution": "Some of these results are doubtful; see the notes after them.", "structure": {"cell": {"a": 6.899, "b": 11.922, "c": 6.451, "beta": 111.87}, "sites": [["Cs", "4g", 0, 0.1684, 0], ["Rb", "2c", 0, 0, 0.5], ["Rb", "4h", 0, 0.3433, 0.5], ["Os", "2b", 0, 0.5, 0], ["O", "4i", 0.3316, 0, 0.1806], ["O", "8j", 0.1742, 0.3876, 0.1869]], "relaxed_in": "r²SCAN", "starting_structure": "a calculated one from the Alexandria database"}, "values": {"sites": {"Cs": {"Vzz_1e21_V_per_m2": 20.5, "asymmetry": 0.11, "isotope": "133Cs", "quadrupole_coupling_size_MHz": 1.7, "highest_NQR_line_MHz": 0.364}, "Rb1": {"Vzz_1e21_V_per_m2": -15.9, "asymmetry": 0.48, "isotope": "87Rb", "quadrupole_coupling_size_MHz": 51.2, "highest_NQR_line_MHz": 26.6}, "Rb2": {"Vzz_1e21_V_per_m2": -9.76, "asymmetry": 0.39, "isotope": "87Rb", "quadrupole_coupling_size_MHz": 31.5, "highest_NQR_line_MHz": 16.1}, "Os": {"Vzz_1e21_V_per_m2": 20.0, "asymmetry": 0.11, "Vzz_axis": "towards a neighbouring O", "isotope": "189Os", "quadrupole_coupling_size_MHz": 416, "highest_NQR_line_MHz": 208}, "O1": {"Vzz_1e21_V_per_m2": 5.55, "asymmetry": 0.99, "isotope": "17O", "quadrupole_coupling_size_MHz": 3.44, "highest_NQR_line_MHz": 0.91}, "O2": {"Vzz_1e21_V_per_m2": 5.72, "asymmetry": 0.96, "isotope": "17O", "quadrupole_coupling_size_MHz": 3.54, "highest_NQR_line_MHz": 0.941}}}, "ground_state": {"method": "r²SCAN", "program": "dft", "energy_above_hull_meV_per_atom": 17, "magnetic_order": "ferromagnetic", "kind_of_order_is_decided_in_this_method": false}, "notes_on_the_results": {"notes": ["By Löwdin's projections in the DFT code, Os's d orbitals hold 5.50 electrons, and dxy + dx²−y² − (dxz + dyz)/2 − dz² is +0.38, with z along the axis of Vzz. These counts move charge from anions to cations, so they compare only between sites with like neighbours, and to about 0.03 electron. A positive imbalance makes Vzz more positive, but uneven p orbitals, which aren't counted, often outweigh it.", "The gradients are those of the magnetic state, whose order, uneven filling of the orbitals or slight distortion can give a site a gradient or an asymmetry that the structure's symmetry forbids. Where it makes a site's atoms differ, the largest is given. Vzz runs from +2.93 to +5.72 at O2. An NQR line leaves out the hyperfine field of that order, which would split it.", "Where the asymmetry is near 1, Vzz's sign and axis say little.", "The remaining notes are on the crystal's structure and ground state.", "A distortion to a lower symmetry strains the crystal by up to 0.4% and shifts atoms by up to 0.02 Å, which is averaged out in the structure that is given.", "Without a U, the gap in r²SCAN of a compound with moments on an open d shell can be several times too narrow."]}, "run_times": {"this_property": ["r²SCAN single point with electric field gradients (24 atoms, 240 k-points, spin-polarised): 95 s on 16 vCPUs (Intel Xeon).", "r²SCAN single point (24 atoms, 240 k-points, spin-polarised): 2.9 min on 16 vCPUs (AMD EPYC).", "Together these used 71 vCPU-minutes."]}}